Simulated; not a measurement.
{"formula": "Na2Li3CuO4", "space_group": "C2/m", "property": "band gap", "method": {"name": "HSE06, without phonons or spin–orbit coupling, but for the values that name the coupling", "program": "dft", "known_error": "In our one test on a compound with trivalent Cu, Ag or Au, the mixed-valent AgO, HSE06's gap was a few tenths of an eV narrower than the measured one, though it often overstates other metals' gaps between d levels."}, "notes": ["If this gap lies between the filled and the empty d levels of Cu, HSE06 may overstate it, since in pyrite it sets such levels over 1 eV farther apart than GW does (Zhang and Jiang, 2021, Front. Chem. 9, 747972).", "HSE06's band edges were sought on its k-mesh, at points where the ground state's bands lie at or near their edges, and where its own levels pointed to a narrower gap. So a place that symmetry doesn't fix is usually taken from those bands, and is only rough.", "Coordinates of k are in the reciprocal axes of the conventional cell."], "structure": {"cell": {"a": 4.805, "b": 9.488, "c": 5.108, "beta": 110.53}, "sites": [["Na", "4g", 0, 0.3146, 0], ["Li", "2a", 0, 0, 0], ["Li", "4h", 0, 0.2135, 0.5], ["Cu", "2d", 0, 0.5, 0.5], ["O", "8j", 0.2429, 0.1361, 0.2884]], "relaxed_in": "r²SCAN", "starting_structure": "a calculated one, made by putting other elements into a structure from the Materials Project or the Crystallography Open Database and relaxing it with the learned potential PET-OMat"}, "values": {"band_gap_eV": 2.58, "gap_type": "indirect", "valence_top_at": "zone-boundary point k = (0, 1, 0)", "conduction_bottom_at": "zone-boundary point k = (0, 1, 0.5)", "least_direct_gap_eV": 3.14, "least_direct_gap_at": "near k = (0.12, 1, 0.32)", "band_gap_with_spin_orbit_eV": 2.58}, "ground_state": {"method": "r²SCAN", "program": "dft", "energy_above_hull_meV_per_atom": 43, "band_gap_eV": 1.35, "magnetic_order": "none"}, "notes_on_the_results": {"notes": ["Spin–orbit coupling doesn't change the gap in r²SCAN on this structure, and so is taken not to change HSE06's.", "In hindsight, the test on AgO probably shows no error of HSE06's."]}, "run_times": {"this_property": ["HSE06 single point with band energies (10 atoms, 180 k-points, bands at 4 k-points): 23 s on 16 vCPUs (Intel Xeon).", "r²SCAN+SOC single point with band energies (10 atoms, 80 k-points, with a search for the band edges over many further k-points): 6 s on 16 vCPUs (Intel Xeon).", "Together these used 7.7 vCPU-minutes.", "Of these, the runs added for a study of the band edges with spin–orbit coupling (methods run: r²SCAN+SOC) used 96 vCPU-seconds.", "A calculation may also rest on runs that weren't added for it."]}}